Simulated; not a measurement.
{"formula": "Mg3AgIn12", "space_group": "P4/mmm", "property": "orbital make-up of the electronic states", "method": {"name": "r²SCAN, with Löwdin's projections of the states", "program": "our DFT code", "known_error": "In our tests on 61 crystals, our DFT code and VASP agreed within 0.05 eV on a centre and 1 point on a share nine times in ten, but another choice of orbitals often changes a share by 10 to 60% of itself, and typically moves a centre by 0.1 eV, or by 0.3 for an early metal's d and 0.7 for a metal's p."}, "notes": ["Our DFT code projects the states on free atoms' orbitals, made orthogonal by Löwdin's method, and our own script averages over energy, so counts and shares are approximate.", "A shell's centre is the mean energy of the middle 80% of its filled states, over all its element's atoms, and its marks are the means around their 10% and 90% points. Its count includes its share of the bonds, so a formally empty shell has one too.", "Energies are from the Fermi level, and states are counted down to −12 eV, or −17 for In 5s and In 5p. A shell may have gaps between its marks, so its centre is a mean and needn't be a level. Weight in a distant band can pull a mark far out, and the centre too.", "Densities of states are of both spins, and are converged to about 5%, except beside narrow peaks and in dips. Those at the Fermi level are averaged over about 0.1 eV, so beside a steep edge they take in its tail.", "The rest of the states lies in shells that aren't named, such as most elements' outer s, or in no orbital, as between the atoms. Most metals' empty p shells aren't projected on, so their neighbours' counts and shares take in part of that weight.", "These states are calculated without spin–orbit coupling, which would split In 5p."], "values": {"filled_shells": {"Ag 4d": {"electrons_per_atom": 9.8, "centre_eV": -4.93, "lower_mark_eV": -5.6, "upper_mark_eV": -3.9}, "In 5s": {"electrons_per_atom": 1.3, "centre_eV": -4.91, "lower_mark_eV": -8.6, "upper_mark_eV": -1.0}, "In 5p": {"electrons_per_atom": 2.1, "centre_eV": -3.49, "lower_mark_eV": -7.6, "upper_mark_eV": -0.6}}, "states_at_the_fermi_level_per_eV_per_atom": 0.4, "mean_states_per_eV_per_atom_in_ranges_from_the_fermi_level": {"−1.5 to 0 eV": 0.39, "−0.3 to 0 eV": 0.41, "0 to 0.3 eV": 0.35, "0 to 1.5 eV": 0.41}, "shares_at_the_fermi_level_percent": {"In 5p": 60, "In 5s": 26, "Ag 4d": 1, "the rest": 13}, "states_at_the_fermi_level_per_eV_per_atom_of_its_element": {"Ag 4d": 0.048, "In 5s": 0.14, "In 5p": 0.32}}, "structure": {"cell": {"a": 4.584, "c": 18.314}, "sites": [["Mg", "1a", 0, 0, 0], ["Mg", "2g", 0, 0, 0.2517], ["Ag", "1b", 0, 0, 0.5], ["In", "1c", 0.5, 0.5, 0], ["In", "1d", 0.5, 0.5, 0.5], ["In", "2h", 0.5, 0.5, 0.2514], ["In", "4i", 0, 0.5, 0.126], ["In", "4i", 0, 0.5, 0.3786]], "relaxed_in": "r²SCAN", "starting_structure": "a calculated one from the Alexandria database"}, "ground_state": {"method": "r²SCAN", "program": "our DFT code", "energy_above_hull_meV_per_atom": 33, "magnetic_order": "none"}, "notes_on_the_results": {"notes": ["Within 1.5 eV of the Fermi level the density of states, per eV and atom and averaged over about 0.1 eV, is highest (0.46) at +0.70 eV. Within 1.5 eV of the Fermi level it is lowest (0.33) at +0.25 eV."]}, "run_times": {"this_property": ["Our DFT code, r²SCAN single point with density of states (16 atoms, 192 k-points, 784-point k-mesh for the density of states): 71 s on 16 vCPUs (Intel Xeon)."]}}